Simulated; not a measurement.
{"formula": "TlInP2Se6", "space_group": "P-1", "property": "the gap's shift by zero-point motion and by warming, and its slope", "method": {"name": "the gap with temperature, starting from the crystal as relaxed in r²SCAN+rVV10", "program": "VASP 6.6.1; our DFT code; the learned potential PET-OMAD", "settings": {"functional": "r2SCAN"}, "run_in": "r²SCAN", "in_general": "Second-order perturbation theory (Allen, Heine and Cardona, non-adiabatic) shifts the ground state's band edges by PBEsol's or r²SCAN's harmonic phonons, corrected for long polar waves. Thermal expansion comes from a learned potential, which relaxes the crystal itself, and its effect from the ground state's method. Anharmonicity, spin–orbit coupling and excitons are omitted. PBE's zero-point shifts mostly lie within 25% of measured ones (Miglio and others, 2020), and slopes are usually too gentle. A run that names no functional takes r²SCAN where the tool allows that for the crystal, and otherwise PBEsol. In our tests on 15 crystals, r²SCAN's zero-point shifts were 40% over measured ones at the median. PBEsol's shifts are ABINIT's or Quantum ESPRESSO 7.5's, with our own pseudopotentials. r²SCAN's are VASP's, from displaced supercells. Our scripts join the sums and work out α, the expansion, supercells' force constants and, outside ABINIT, the longest waves."}, "caution": "Some of these results are doubtful; see the notes after them.", "structure": {"cell": {"a": 6.47, "b": 7.585, "c": 12.169, "alpha": 100.61, "beta": 93.65, "gamma": 113.3}, "sites": [["Tl", "2i", 0.185, 0.3244, 0.0385], ["In", "2i", 0.293, 0.0689, 0.5919], ["P", "2i", 0.0689, 0.6562, 0.2958], ["P", "2i", 0.1996, 0.9485, 0.2458], ["Se", "2i", 0.0545, 0.2848, 0.5383], ["Se", "2i", 0.0944, 0.9788, 0.7758], ["Se", "2i", 0.2003, 0.5556, 0.8321], ["Se", "2i", 0.3292, 0.9146, 0.0897], ["Se", "2i", 0.3585, 0.5775, 0.3152], ["Se", "2i", 0.4685, 0.1587, 0.3898]], "relaxed_in": "r²SCAN+rVV10", "starting_structure": "a measured one from the Crystallography Open Database"}, "values": {"zero-point_shift_of_the_gap_with_r²SCAN's_phonons_in_meV": null, "shift_of_the_gap_at_300_K_from_the_static_crystal's_with_r²SCAN's_phonons_in_meV": null, "change_of_the_gap_with_temperature_near_300_K_with_r²SCAN's_phonons_in_meV/K": null, "change_of_the_gap_with_temperature_near_300_K_at_a_fixed_lattice_with_r²SCAN's_phonons_in_meV/K": null, "zero-point_shift_of_the_gap_at_a_fixed_lattice_with_r²SCAN's_phonons_in_meV": null, "shift_of_the_gap_at_300_K_at_a_fixed_lattice_with_r²SCAN's_phonons_in_meV": null, "band_gap_at_300_K_with_r²SCAN's_phonons_in_eV": null, "Fröhlich_coupling_α_of_the_more_strongly_coupled_carrier_with_r²SCAN's_phonons": null}, "notes_on_the_results": {"notes": ["The gap with temperature, by the non-adiabatic theory of Allen, Heine and Cardona in VASP, with r²SCAN's electrons and harmonic phonons in the ground state's own cell: not settled. In r²SCAN a phonon branch is imaginary or nearly so between the wave vectors that were calculated. Either the crystal is close to a distortion or the interpolation fails, and harmonic averages can't be trusted. What was calculated follows, but may be far off, and counts as no value. Between the ground state's band edges this calculation has a gap of 1.79 eV.", "At a fixed lattice, zero-point motion moves the valence edge (at a point near k = (0.43, −0.39, 0.52)) by +54 meV and the conduction edge (at a point near k = (0, −0.09, 0.4)) by −67, and so the gap by −121. At 300 K these are +117, −197 and −314 meV.", "For comparison, the long-range field of polar phonons alone would bind a hole by 36 meV (α = 3, with ⟨√m⟩² = 1.7 electron masses), and an electron by 20 meV (α = 1.6, with ⟨√m⟩² = 0.52 electron masses). That is Fröhlich's αħω, with ε∞ = 7.6, ε₀ = 14.5 and a mean polar phonon of 13 meV. The Born charges and ε∞ are by perturbation theory in our DFT code, with r²SCAN.", "The phonons' mean energy is 21 meV. The atoms' root mean square displacements along one axis at 0 and 300 K are, in pm: P 4.8 and 11.8; Se 4.9 and 14.0; In 4.4 and 13.5; Tl 5.1 and 20.3.", "The thermal expansion is left out, since in the learned potential PET-OMAD, which relaxes the structure in place of DFT, some modes change so steeply with strain that the approximation fails by 300 K, as it does near a soft mode or in a very anharmonic crystal. Taken at face value it gives a mean linear coefficient of 24.5 × 10⁻⁶/K.", "Without the expansion there are no totals. At a fixed lattice, the gap changes by −0.829 meV/K near 300 K. None of these shifts is settled.", "The phonons were calculated in one supercell, of 80 atoms and with one wave vector for its electrons, and interpolated to a mesh of 14×10×6, with a correction for longer polar waves. Halving that mesh moves the shifts at 0 and 300 K by 25 and 24 meV, and the slope by 0.01 meV/K. Another valley lies close to the valence edge, and may shift differently. Another valley lies close to the conduction edge, and may shift differently. The sum's broadening, of 20 meV, makes the polar phonons' part of the slope a tenth or two too steep. The valence edge's shift was taken 0.08 Å⁻¹ from it, at the nearest point that the sums' meshes hold, which makes it less sure. The conduction edge's shift was taken 0.08 Å⁻¹ from it, at the nearest point that the sums' meshes hold, which makes it less sure. Some phonons come out imaginary or next to zero from the interpolation, and the imaginary ones are left out. Tl moves so far that anharmonicity, which is left out, probably matters at 300 K. Spin–orbit coupling is left out, which with Tl can change an edge and its shift.", "A second run, in a wider supercell, could outlast the 20 hours that a run is given here."]}, "run_times": {"this_calculation": ["Our DFT code, r²SCAN single point (20 atoms, 30 k-points): 20 s on 16 vCPUs (Intel Xeon).", "Our DFT code, r²SCAN DFPT permittivity and Born charges with their ground state (20 atoms, 30 k-points, further k-points of its own for the field's response): 5.0 min on 16 vCPUs (Intel Xeon).", "The learned potential PET-OMAD, relaxation, and quasi-harmonic phonons in supercells (20-atom unit cell): 2.1 min on 16 vCPUs (Intel Xeon).", "Our DFT code, r²SCAN+rVV10 single point with band energies, 8 runs (20 atoms, 18 k-points): from 13 s (bands at 1 k-point) to 25 s (bands at 30 k-points) on 16 vCPUs, summing to 2.4 min."]}}